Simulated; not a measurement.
{"formula": "CuAlSe2", "space_group": "I-42d", "property": "the band gap in the modified Becke–Johnson potential, a semilocal stand-in for a hybrid", "method": {"name": "the mBJ potential, starting from the crystal as relaxed in r²SCAN", "program": "VASP 6.6.1", "run_in": "mBJ", "in_general": "Tran and Blaha's potential (2009) is made for gaps. It is self-consistent on the ground state's structure and magnetic order, without spin–orbit coupling. In our tests against measured gaps, it erred by 0.2 eV without bias for 29 common s–p semiconductors, where r²SCAN was 0.55 too low. mBJ averaged 0.7 too low for wide-gap insulators, 0.4 for empty d shells and 1.3 for copper(I). Open d shells can be far off. VASP gives the potential and its levels, and our own scripts find the band edges.", "caveats": ["The authors of mBJ fitted its two parameters to the measured band gaps of 23 solids, and this crystal may have been among them."]}, "values": {"band_gap_in_mBJ_in_eV": 1.85, "excess_of_the_least_direct_gap_over_the_band_gap_in_mBJ_in_eV": 0}, "structure": {"cell": {"a": 5.595, "c": 11.049}, "sites": [["Cu", "4a", 0, 0, 0], ["Al", "4b", 0, 0, 0.5], ["Se", "8d", 0.2526, 0.25, 0.125]], "relaxed_in": "r²SCAN", "starting_structure": "a measured one from the Crystallography Open Database"}, "notes_on_the_results": {"notes": ["Band gap in mBJ, by VASP, on the structure that r²SCAN gave: 1.85 eV, direct, at Γ.", "The potential's strength c, which follows from the cell's mean of |∇ρ|/ρ, is 1.24. Becke and Johnson's own potential has c = 1.", "Band gap in r²SCAN itself, by our DFT code in the ground state: 1.50 eV, direct, at Γ."]}, "run_times": {"this_calculation": ["VASP, mBJ ground state and band-edge search (8 atoms, 75 k-points): 66 s on 16 vCPUs (Intel Xeon)."]}}